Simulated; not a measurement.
{"material": "amorphous La₅₄Hf₄₆ oxide", "family": "amorphous high-κ oxides", "design": {"base": "Hf", "second": "La", "second_percent": 54, "third": null, "third_percent": 0, "fourth": null, "fourth_percent": 0, "nitrogen": 0}, "nominal_atomic_percent": {"Hf": 16.85, "La": 19.78, "O": 63.37}, "method": "One cell of this glass, which learned potentials quenched from the melt and DFT then relaxed. One cell's values scatter about the glass's. Springs kept the hot anions from pairing. So fast a quench leaves more disorder than a real glass has, and the composition may really crystallise or unmix. VASP then calculated the cells in r²SCAN+rVV10 at one k-point, without spin. A cell counts as relaxed if no force is over 0.15 eV/Å. A learned potential proposes how the ions follow a strain or a field, and directions in which it slides are pinned. That can leave one cell's modulus a fifth too high. The moduli are Voigt's averages, an upper bound. Neighbours are counted within 1.32 times the cation's usual distance to its three nearest anions, and their means are over the cations. The mean bond length averages each kind of bond's median. The formation energy is from the elements' crystals and molecules, whose runs had their own cutoff and k-meshes, with no correction. The electrons' responses are plain r²SCAN's. The spectrum is of independent electrons on a finer mesh, with the empty bands raised by HSE06's shift. Tauc's line is fitted where α is 30,000 to 200,000 per cm, and no gap is given where it ends well below the cells' lowest transitions. The index is at 633 nm, from ε∞ in a finite field, with that spectrum's dispersion.", "check_against_measurements": {"summary": "Against measurements on dense films and bulk glasses of oxides and oxynitrides, this method's mean error, and its root-mean-square error in a change, were: density 1% low and 5% (45 cases); Young's modulus 18% low and 21% (29 cases); index 1% high and 3% (34 cases); dielectric constant κ 3% low and 37% (76 cases); Tauc gap 13% low and 23% (31 cases, and 1 with no value). Over amorphous materials of all sorts, they were 1% high and 2% for 50 bond lengths, and 1% high and 13% for 53 coordination numbers. No formation energy or thermal conductivity was compared.", "properties": {"density": {"bar": "met", "least_change_taken_as_resolved": "12%"}, "Young's modulus": {"bar": "missed, with an error in a change of 21% (23% among films), against a bar of 11% and 64% for predicting no change", "least_change_taken_as_resolved": "26%"}, "refractive index": {"bar": "missed, with an error in a change of 4.1% among films, against a bar of 3.5% and 19% for predicting no change", "least_change_taken_as_resolved": "7%"}, "dielectric constant κ": {"bar": "missed, with an error in a change of 37% (45% among films), against a bar of 15% and 90% for predicting no change", "least_change_taken_as_resolved": "57%"}, "Tauc gap": {"bar": "missed, with an error in a change of 23%, against a bar of 9% and 39% for predicting no change", "least_change_taken_as_resolved": "26%"}, "mean bond length": {"bar": "missed, with an error in a change of 2.7% among films, against a bar of 2% and 22% for predicting no change", "least_change_taken_as_resolved": "4%"}, "mean coordination number": {"bar": "missed, with an error in a change of 13% (15% among films), against a bar of 10% and 69% for predicting no change", "least_change_taken_as_resolved": "17%"}}}, "known_limit": "In the comparison with measurements, five of nine films with much La or Zr had a calculated κ of 1.6 to 1.8 times the measured one, though two of LaLuO₃ had a third too little. So a rise in κ that comes from adding either may not be real.", "atoms_in_the_cell": {"Hf": 17, "La": 20, "O": 64}, "density_g_per_cm3": 7.77, "youngs_modulus_gpa": 109.462, "mean_coordination": 6.757, "mean_bond_length_angstrom": 2.349, "formation_energy_ev_per_atom": -3.762, "bulk_modulus_gpa": 98.619, "shear_modulus_gpa": 41.62, "failures": [], "structure_from_the_learned_potential": {"cubic_cell_side_angstrom": 11.467, "positions_angstrom": {"Hf": [[2.42, 6.27, 5.015], [10.587, 1.248, 7.268], [1.41, 3.316, 10.233], [4.251, 8.494, 3.2], [0.906, 8.912, 10.173], [9.418, 9.499, 5.583], [3.962, 8.567, 7.536], [5.88, 5.96, 9.165], [6.444, 6.455, 0.638], [7.882, 3.949, 2.963], [1.701, 3.018, 5.051], [11.446, 0.492, 10.129], [8.931, 2.499, 0.303], [7.343, 0.754, 9.149], [9.608, 10.584, 0.831], [4.583, 5.09, 3.355], [6.47, 10.479, 5.928]], "La": [[5.19, 2.931, 11.336], [6.829, 0.656, 2.698], [0.395, 6.275, 7.912], [7.733, 8.42, 2.777], [3.678, 4.116, 7.618], [5.877, 9.623, 11.04], [2.998, 5.978, 11.215], [6.911, 2.63, 5.889], [3.679, 0.335, 4.414], [0.569, 8.53, 2.574], [8.621, 4.217, 8.732], [10.576, 1.099, 3.743], [10.044, 6.098, 0.49], [10.227, 5.651, 4.798], [1.067, 9.517, 6.338], [0.817, 3.906, 2.024], [6.537, 6.492, 5.946], [2.228, 0.33, 1.324], [8.91, 8.603, 8.957], [3.805, 0.349, 8.56]], "O": [[1.741, 4.706, 6.252], [6.158, 0.517, 7.498], [0.645, 1.846, 0.098], [8.647, 1.914, 7.74], [4.567, 4.541, 9.811], [7.564, 6.71, 8.296], [4.431, 6.632, 7.897], [9.652, 3.711, 1.89], [1.718, 10.874, 10.454], [9.23, 0.914, 1.792], [9.508, 0.788, 10.713], [5.64, 6.868, 3.718], [11.399, 11.179, 8.199], [1.666, 8.052, 0.253], [11.157, 9.705, 4.46], [5.883, 3.652, 3.603], [5.103, 7.16, 10.619], [1.852, 8.393, 8.419], [11.227, 6.185, 2.528], [0.692, 4.987, 0.013], [7.016, 5.169, 10.717], [4.421, 9.643, 9.155], [3.288, 10.507, 6.685], [7.856, 5.871, 2.035], [10.118, 5.083, 7.17], [11.341, 3.588, 4.185], [7.982, 4.786, 4.859], [2.621, 4.384, 3.648], [1.678, 1.603, 3.386], [6.282, 4.402, 7.559], [5.913, 0.802, 4.918], [7.586, 10.345, 1.343], [0.61, 7.036, 5.46], [5.409, 8.359, 1.587], [9.69, 4.055, 10.71], [10.651, 9.985, 10.576], [2.88, 2.353, 9.224], [10.486, 8.619, 7.115], [8.078, 9.925, 7.045], [7.175, 2.755, 1.368], [4.466, 0.775, 2.09], [8.691, 7.7, 4.867], [5.548, 0.691, 10.211], [0.525, 1.698, 5.997], [5.234, 9.853, 4.251], [4.3, 5.409, 5.423], [2.73, 9.848, 2.874], [7.861, 10.292, 4.379], [9.821, 8.708, 1.683], [7.69, 10.398, 9.817], [11.433, 2.242, 8.994], [5.723, 8.733, 6.619], [8.294, 2.208, 4.034], [10.942, 7.405, 9.846], [3.062, 8.04, 5.689], [2.914, 6.913, 3.134], [9.859, 0.14, 5.767], [1.928, 4.979, 9.135], [7.695, 7.847, 11.377], [7.501, 2.477, 10.206], [11.461, 10.883, 1.718], [3.391, 2.27, 5.925], [4.824, 5.266, 1.32], [2.81, 3.485, 0.308]]}}, "structure_relaxed_by_dft": {"cubic_cell_side_angstrom": 11.347, "positions_angstrom": {"Hf": [[2.377, 6.183, 4.895], [10.516, 1.293, 7.131], [1.343, 3.299, 10.15], [4.161, 8.374, 3.277], [0.924, 8.876, 10.027], [9.324, 9.408, 5.572], [3.94, 8.495, 7.41], [5.783, 5.871, 9.111], [6.372, 6.398, 0.679], [7.834, 3.881, 2.941], [1.67, 2.937, 5.033], [11.248, 0.515, 9.986], [8.937, 2.482, 0.267], [7.338, 0.741, 9.1], [9.458, 10.403, 0.775], [4.536, 4.966, 3.324], [6.419, 10.402, 5.88]], "La": [[5.161, 2.877, 11.276], [6.778, 0.658, 2.663], [0.412, 6.275, 7.803], [7.585, 8.339, 2.821], [3.605, 4.085, 7.557], [5.727, 9.572, 10.977], [2.948, 6.009, 11.181], [6.86, 2.589, 5.862], [3.64, 0.32, 4.333], [0.597, 8.486, 2.549], [8.538, 4.21, 8.635], [10.487, 0.937, 3.679], [9.929, 6.103, 0.538], [10.108, 5.607, 4.763], [1.072, 9.561, 6.237], [0.738, 3.806, 2.051], [6.454, 6.388, 5.916], [2.229, 0.529, 1.199], [8.797, 8.479, 8.898], [3.802, 0.417, 8.412]], "O": [[1.668, 4.668, 6.181], [6.13, 0.537, 7.427], [0.266, 1.938, 0.112], [8.569, 1.936, 7.646], [4.424, 4.522, 9.795], [7.485, 6.599, 8.235], [4.356, 6.566, 7.805], [9.604, 3.689, 1.879], [1.68, 10.861, 10.298], [9.131, 0.867, 1.697], [9.278, 0.745, 10.46], [5.598, 6.73, 3.666], [11.228, 11.074, 8.074], [1.724, 8.074, 0.242], [11.02, 9.729, 4.388], [5.831, 3.53, 3.537], [5.061, 7.138, 10.521], [1.854, 8.362, 8.261], [11.133, 6.126, 2.577], [0.829, 4.963, 0.113], [6.9, 5.077, 10.643], [4.34, 9.562, 9.036], [3.336, 10.408, 6.526], [7.806, 5.817, 2.055], [10.024, 5.065, 7.083], [11.157, 3.453, 4.286], [7.884, 4.708, 4.853], [2.569, 4.297, 3.629], [1.684, 1.618, 3.299], [6.158, 4.318, 7.536], [5.835, 0.805, 4.854], [7.462, 10.2, 1.337], [0.655, 7.089, 5.365], [5.308, 8.215, 1.6], [9.679, 4.077, 10.576], [10.518, 9.872, 10.41], [2.779, 2.342, 9.083], [10.424, 8.543, 7.066], [8.015, 9.865, 7.034], [7.164, 2.738, 1.341], [4.461, 0.757, 1.921], [8.578, 7.612, 4.882], [5.509, 0.693, 10.112], [0.69, 1.379, 5.87], [5.275, 9.747, 4.168], [4.246, 5.318, 5.367], [2.701, 9.776, 2.953], [7.825, 10.216, 4.335], [9.708, 8.58, 1.684], [7.581, 10.233, 9.79], [11.313, 2.266, 8.845], [5.729, 8.635, 6.558], [8.262, 2.157, 3.983], [10.883, 7.33, 9.785], [3.2, 7.959, 5.422], [2.852, 6.779, 2.992], [9.688, 0.172, 5.728], [1.857, 4.965, 9.079], [7.695, 7.702, 11.265], [7.451, 2.49, 10.107], [11.34, 10.753, 1.61], [3.381, 2.245, 5.917], [4.745, 5.145, 1.29], [2.676, 2.986, 0.388]]}}, "run_times": ["melt and quench on the learned potential PET-MAD-S 1.6 (with VASP's single points, to correct its pressure), 6 runs (101 atoms): 5,491 to 16,414 s each on 4 vCPUs (AMD EPYC, Intel Xeon).", "r²SCAN+rVV10 relaxation in VASP, 6 runs (101 atoms): 766 to 2,063 s each on 16 vCPUs (AMD EPYC, Intel Xeon).", "r²SCAN response to a field in VASP, 4 runs (101 atoms): 2,119 to 4,916 s each on 16 vCPUs (AMD EPYC, Intel Xeon).", "r²SCAN response to a field in VASP (again, by damped steps, as the Born charges had missed their sum rule), 2 runs (101 atoms): 3,139 to 5,193 s each on 16 vCPUs (AMD EPYC).", "r²SCAN+rVV10 force constants in VASP, 4 runs (101 atoms): 1,765 to 1,999 s each on 16 vCPUs (AMD EPYC, Intel Xeon).", "r²SCAN+rVV10 elastic constants in VASP, 6 runs (101 atoms): 2,030 to 3,718 s each on 16 vCPUs (AMD EPYC, Intel Xeon).", "HSE06 levels in VASP, 4 runs (101 atoms): 314 to 878 s each on 16 vCPUs (AMD EPYC).", "r²SCAN optical spectrum in VASP, 4 runs (101 atoms): 855 to 2,179 s each on 16 vCPUs (AMD EPYC, Intel Xeon)."]}